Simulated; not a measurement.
{"material": "amorphous SiO₂/largely crystalline HfO₂ with an oxide layer of B, at 10.9×10¹⁴ cations/cm²", "family": "thinner and thicker dipole layers between amorphous silica and largely crystalline hafnia", "design": {"dopant": "B", "codopant": null, "share": 50, "cations": 12}, "added_cations_1e14_per_cm2": {"B": 10.88}, "method": "Learned potentials made this structure. NEP89 quenched the two films, and PET-MAD relaxed them, and then, with every mass set to 25 u, melted the middle of the stack at 5000 K, held it at 3200 K for 4.5 ps, cooled it to 1400 K in 9 ps and then to 100 K, and relaxed it. r²SCAN at 500 eV (PAW, Γ point, dipole correction) then relaxed it for up to 12 steps, towards 0.12 eV/Å. Atoms tagged 0 stayed where the potentials put them, and those tagged 2 moved as one body. The undoped stacks' and crystalline oxides' values were calculated beforehand in the DFT code, with the same PAW files. A threshold shift is the vacuum step of a blank, which is the same stack with a layer of HfO₂, less this stack's. The blank's layer has as many cations as this one. What HSE06 adds to the blank is taken from a blank with eight. No cell was tested for whether bonds still join the silica to the hafnia.", "check_against_measurements": "At this dose the method failed its check. With La, Al and Y, mean shifts from the blank were 0.37 V off, where predicting no shift gives 0.29, though the three came out in the measured order. From the stack with no layer, which wasn't the check's zero, they were 0.20 V off. The measured values were interpolated or scaled from other doses, and the other elements and quantities are unchecked at this one. No measured shift was compared for B.", "limits": "There is no silicon channel, gate metal or fixed charge, and the layer was put at the interface by hand. The potentials have no explicit long-range electrostatics. PET-MAD's energies favour large dipoles more than r²SCAN's do, so it probably exaggerates differences between layers. The slab's free faces can set its gap. The melt's height is fixed by an assumed volume for each oxide, which the added thickness mostly repeats.", "note": "This is one small glass. Its step scatters from glass to glass by 0.6 to 1.2 V, depending on the layer, so only the mean of many is a prediction. A state's shares are as the DFT code divides it among the atoms, and another division would give other shares.", "zero_of_the_shifts": "The blank only adds HfO₂ to HfO₂, which should shift nothing, yet its vacuum step lies 0.41 ± 0.05 V from that of the stack with no layer, for an unknown cause. So the zero of these shifts is unsure by about that much, and those from the blank were mostly more negative than the measured ones. This layer's mean shift is negative from the blank and positive from the stack with no layer, so the calculation doesn't show which way it moves a threshold.", "threshold_shift_of_all_cells_V": {"mean": -0.184, "standard_error": 0.105, "cells": 127, "mean_from_the_stack_with_no_layer": 0.22}, "r2SCAN": {"vacuum_step_hafnia_less_silica_eV": -2.633, "slab_gap_eV": 3.765, "highest_filled_state_shares": {"O": 0.94, "Si": 0.02, "Hf": 0.01, "B": 0.03}, "lowest_empty_state_shares": {"O": 0.42, "Si": 0.0, "Hf": 0.58, "B": 0.0}, "threshold_shift_V": 0.778, "largest_force_left_eV_per_angstrom": 0.074, "dopants": {"B": {"effective_coordination_number": 2.95, "oxygen_bond_angstrom": 1.368, "share_of_its_oxygens_on_Si": 0.29, "share_of_its_oxygens_on_Hf": 0.54}}, "Si_O_Si_bridges": 44, "oxygens_on_one_Si": 10, "O_O_bonds": 0}, "structure_from_the_learned_potentials": {"cell_angstrom": [10.5, 10.5, 30.0], "elements": "O O Si O O Si O Si Si O O O Si O O O O O O O O O O Si O O O O O Si Si O Si Si O O O O Si O O O O Si Si O Si Si Si O O Si Si O Si O O O Si O O O Si O Si O O Si O O O Si O O Hf O O O Hf O Hf O O O O O O Hf O O Hf O O O O O Hf O Hf O Hf O Hf O Hf Hf O Hf Hf Hf O Hf O O Hf O O Hf O Hf O Hf O O O O O O O O Hf Hf O Hf O O O O Hf O Hf O O O B O O O B O O O O O B B B O B O B B B B B O O O O O B O O O", "tags": "101110010000011110111100011001100101111000100010100000101101001000011010121221211211122112111121122211222212222121212122112212211112111222211212111111111111111111111111111111", "positions_angstrom": [[6.894, 7.739, 11.61], [4.267, 9.809, 8.913], [2.032, 2.57, 10.631], [0.154, 3.342, 13.523], [0.538, 2.204, 11.142], [1.011, 0.326, 6.866], [6.202, 9.382, 6.993], [7.957, 0.294, 12.036], [4.406, 6.244, 7.335], [1.91, 1.123, 5.765], [3.037, 5.492, 7.726], [6.726, 3.792, 5.305], [10.164, 8.204, 6.753], [1.138, 6.763, 10.18], [9.188, 1.113, 12.72], [7.78, 6.926, 16.469], [8.767, 3.413, 11.594], [7.624, 4.59, 7.723], [2.272, 9.136, 10.481], [6.964, 9.954, 13.042], [2.858, 2.989, 11.972], [2.747, 1.217, 10.087], [8.337, 10.475, 7.984], [10.288, 6.881, 9.295], [7.386, 8.302, 9.032], [1.986, 3.768, 9.507], [8.536, 9.675, 10.994], [5.408, 3.419, 7.587], [9.9, 5.67, 8.289], [1.76, 7.808, 11.251], [6.48, 8.382, 13.039], [10.489, 1.35, 7.572], [3.357, 1.663, 6.291], [2.789, 5.512, 15.835], [8.288, 2.269, 6.652], [1.448, 4.689, 15.413], [3.97, 4.482, 16.37], [2.651, 6.58, 17.082], [7.992, 8.213, 10.525], [9.252, 4.658, 5.801], [2.946, 2.609, 7.572], [0.332, 9.541, 6.14], [3.457, 6.286, 14.557], [2.288, 4.052, 7.901], [7.985, 3.82, 6.333], [8.599, 2.178, 9.287], [7.738, 2.73, 10.545], [4.647, 9.438, 7.372], [2.786, 10.249, 9.442], [0.233, 6.815, 6.118], [1.908, 10.267, 8.09], [6.268, 4.406, 8.576], [8.918, 1.454, 7.89], [4.84, 5.424, 5.969], [0.826, 3.083, 15.054], [10.433, 8.205, 8.368], [2.948, 7.041, 12.033], [6.592, 3.771, 10.02], [7.622, 9.087, 7.647], [9.139, 7.087, 10.413], [4.16, 0.255, 6.519], [5.475, 5.844, 8.543], [9.957, 2.53, 12.324], [4.175, 7.852, 7.125], [10.364, 5.351, 6.757], [8.543, 8.26, 6.594], [1.026, 4.237, 6.9], [3.47, 7.5, 13.506], [4.914, 8.16, 13.269], [4.233, 2.712, 5.375], [7.066, 1.424, 11.254], [5.255, 3.833, 5.99], [7.95, 4.55, 20.416], [6.647, 0.796, 24.634], [4.418, 0.797, 19.313], [6.65, 4.296, 24.644], [1.396, 0.794, 24.635], [0.055, 0.798, 20.933], [2.692, 9.537, 24.266], [4.621, 8.826, 16.805], [6.403, 6.075, 20.453], [9.418, 2.544, 22.875], [5.514, 0.778, 21.049], [2.888, 2.183, 18.627], [0.294, 9.552, 14.425], [9.089, 7.796, 24.687], [6.696, 6.043, 22.683], [3.928, 7.584, 18.237], [5.759, 2.38, 18.926], [6.692, 9.546, 22.677], [1.594, 5.839, 20.619], [1.817, 2.544, 16.6], [2.757, 7.37, 20.078], [5.337, 6.381, 18.824], [6.696, 2.553, 22.681], [0.671, 2.864, 18.748], [9.478, 4.171, 19.169], [1.444, 6.04, 22.683], [2.694, 2.54, 24.268], [6.648, 7.797, 24.636], [6.968, 9.504, 20.564], [5.553, 4.273, 21.074], [7.944, 9.543, 24.261], [4.164, 9.539, 22.875], [0.03, 0.794, 23.161], [7.945, 2.542, 24.265], [6.344, 10.268, 18.855], [7.944, 6.043, 24.268], [2.693, 6.038, 24.27], [0.029, 7.793, 23.162], [3.838, 7.79, 24.693], [3.872, 2.596, 16.102], [3.842, 4.288, 24.695], [8.344, 2.454, 19.004], [5.278, 7.79, 23.165], [0.362, 7.866, 21.006], [4.167, 6.041, 22.882], [9.728, 7.803, 19.314], [1.396, 7.79, 24.638], [0.033, 4.294, 23.165], [2.735, 0.765, 20.718], [2.027, 9.333, 20.516], [9.089, 0.791, 24.686], [9.416, 9.544, 22.869], [2.725, 4.249, 20.516], [3.837, 0.785, 24.688], [1.447, 2.55, 22.681], [4.644, 0.752, 17.095], [0.18, 4.123, 20.998], [8.259, 4.805, 15.471], [6.879, 2.742, 20.593], [5.283, 4.293, 23.169], [5.647, 7.914, 21.077], [1.718, 2.577, 20.577], [0.926, 9.204, 18.775], [4.169, 2.543, 22.881], [1.442, 9.541, 22.679], [9.092, 4.291, 24.689], [5.278, 0.791, 23.163], [8.734, 0.264, 17.252], [7.21, 1.465, 17.695], [1.4, 4.293, 24.643], [9.792, 8.685, 17.261], [9.417, 6.043, 22.879], [4.637, 10.064, 16.285], [0.748, 1.331, 14.802], [9.026, 9.701, 19.936], [5.265, 2.028, 14.835], [1.733, 2.521, 17.938], [8.563, 5.2, 17.78], [3.992, 1.167, 13.058], [1.042, 10.263, 16.602], [7.208, 7.537, 14.224], [7.912, 7.486, 19.978], [8.732, 9.545, 16.749], [0.49, 9.451, 17.495], [9.279, 0.384, 20.605], [4.609, 10.261, 14.921], [7.6, 7.824, 15.471], [2.414, 8.625, 14.052], [1.128, 8.831, 13.62], [4.705, 0.949, 14.224], [8.182, 5.623, 16.54], [3.202, 2.308, 13.096], [8.608, 3.503, 15.851], [0.704, 8.33, 12.409], [2.758, 2.737, 14.354], [9.899, 3.132, 15.973], [3.623, 9.448, 19.212], [0.16, 5.991, 19.168], [0.691, 0.1, 15.248], [7.58, 2.691, 16.248], [7.842, 9.135, 15.832], [8.094, 0.909, 21.056]]}, "structure_after_r2SCAN": {"cell_angstrom": [10.5, 10.5, 30.0], "elements": "O O Si O O Si O Si Si O O O Si O O O O O O O O O O Si O O O O O Si Si O Si Si O O O O Si O O O O Si Si O Si Si Si O O Si Si O Si O O O Si O O O Si O Si O O Si O O O Si O O Hf O O O Hf O Hf O O O O O O Hf O O Hf O O O O O Hf O Hf O Hf O Hf O Hf Hf O Hf Hf Hf O Hf O O Hf O O Hf O Hf O Hf O O O O O O O O Hf Hf O Hf O O O O Hf O Hf O O O B O O O B O O O O O B B B O B O B B B B B O O O O O B O O O", "tags": "101110010000011110111100011001100101111000100010100000101101001000011010121221211211122112111121122211222212222121212122112212211112111222211212111111111111111111111111111111", "positions_angstrom": [[6.894, 7.779, 11.573], [4.267, 9.809, 8.913], [2.028, 2.578, 10.586], [0.2, 3.42, 13.451], [0.555, 2.192, 11.128], [1.011, 0.326, 6.866], [6.202, 9.382, 6.993], [7.987, 0.326, 12.016], [4.406, 6.244, 7.335], [1.91, 1.123, 5.765], [3.037, 5.492, 7.726], [6.726, 3.792, 5.305], [10.164, 8.204, 6.753], [1.151, 6.748, 10.157], [9.204, 1.157, 12.712], [8.014, 7.018, 16.349], [8.783, 3.441, 11.57], [7.624, 4.59, 7.723], [2.268, 9.146, 10.47], [6.989, 9.994, 13.019], [2.881, 3.07, 11.882], [2.754, 1.223, 10.077], [8.337, 10.475, 7.984], [10.288, 6.881, 9.295], [7.386, 8.302, 9.032], [1.95, 3.777, 9.485], [8.566, 9.699, 10.986], [5.408, 3.419, 7.587], [9.9, 5.67, 8.289], [1.772, 7.803, 11.211], [6.503, 8.427, 12.993], [10.489, 1.35, 7.572], [3.357, 1.663, 6.291], [2.866, 5.582, 15.768], [8.288, 2.269, 6.652], [1.535, 4.748, 15.346], [4.055, 4.564, 16.302], [2.721, 6.657, 17.012], [8.014, 8.239, 10.51], [9.252, 4.658, 5.801], [2.946, 2.609, 7.572], [0.332, 9.541, 6.14], [3.524, 6.348, 14.495], [2.288, 4.052, 7.901], [7.985, 3.82, 6.333], [8.599, 2.178, 9.287], [7.745, 2.749, 10.533], [4.647, 9.438, 7.372], [2.789, 10.254, 9.433], [0.233, 6.815, 6.118], [1.908, 10.267, 8.09], [6.268, 4.406, 8.576], [8.918, 1.454, 7.89], [4.84, 5.424, 5.969], [0.929, 3.141, 14.95], [10.433, 8.205, 8.368], [2.987, 7.066, 11.981], [6.59, 3.781, 10.024], [7.622, 9.087, 7.647], [9.153, 7.104, 10.421], [4.16, 0.255, 6.519], [5.475, 5.844, 8.543], [9.979, 2.565, 12.289], [4.175, 7.852, 7.125], [10.364, 5.351, 6.757], [8.543, 8.26, 6.594], [1.026, 4.237, 6.9], [3.508, 7.553, 13.437], [4.943, 8.227, 13.237], [4.233, 2.712, 5.375], [7.078, 1.445, 11.249], [5.255, 3.833, 5.99], [8.062, 4.672, 20.261], [6.765, 0.934, 24.479], [4.51, 0.919, 19.156], [6.768, 4.434, 24.489], [1.514, 0.932, 24.48], [0.163, 0.929, 20.78], [2.809, 9.675, 24.11], [4.689, 8.922, 16.674], [6.524, 6.209, 20.29], [9.535, 2.682, 22.72], [5.626, 0.912, 20.89], [2.987, 2.313, 18.52], [0.343, 9.632, 14.33], [9.206, 7.934, 24.532], [6.813, 6.181, 22.527], [4.028, 7.692, 18.108], [5.859, 2.494, 18.755], [6.81, 9.684, 22.522], [1.681, 5.977, 20.46], [1.934, 2.585, 16.474], [2.866, 7.493, 19.946], [5.472, 6.523, 18.662], [6.814, 2.69, 22.525], [0.779, 2.994, 18.599], [9.586, 4.28, 19.016], [1.562, 6.178, 22.527], [2.812, 2.678, 24.113], [6.766, 7.935, 24.48], [7.076, 9.642, 20.398], [5.668, 4.407, 20.915], [8.061, 9.681, 24.106], [4.282, 9.677, 22.72], [0.148, 0.932, 23.006], [8.062, 2.68, 24.11], [6.463, 10.397, 18.695], [8.062, 6.181, 24.112], [2.81, 6.176, 24.115], [0.147, 7.931, 23.006], [3.955, 7.928, 24.537], [3.989, 2.691, 15.954], [3.96, 4.426, 24.539], [8.449, 2.556, 18.864], [5.396, 7.928, 23.009], [0.468, 7.993, 20.854], [4.284, 6.178, 22.726], [9.831, 7.939, 19.155], [1.514, 7.928, 24.482], [0.151, 4.431, 23.01], [2.842, 0.892, 20.58], [2.134, 9.468, 20.361], [9.206, 0.928, 24.531], [9.533, 9.682, 22.714], [2.822, 4.397, 20.369], [3.954, 0.923, 24.533], [1.564, 2.688, 22.526], [4.668, 0.838, 16.963], [0.292, 4.257, 20.856], [8.452, 4.896, 15.295], [6.973, 2.864, 20.426], [5.401, 4.43, 23.014], [5.758, 8.047, 20.925], [1.835, 2.717, 20.428], [1.047, 9.328, 18.627], [4.287, 2.681, 22.726], [1.56, 9.679, 22.523], [9.21, 4.429, 24.533], [5.396, 0.928, 23.007], [8.842, 0.396, 17.058], [7.336, 1.602, 17.527], [1.517, 4.431, 24.488], [9.906, 8.826, 17.118], [9.534, 6.181, 22.723], [4.681, 10.161, 16.152], [0.877, 1.405, 14.636], [9.138, 9.838, 19.782], [5.388, 2.099, 14.703], [1.843, 2.625, 17.805], [8.639, 5.22, 17.619], [4.082, 1.271, 12.929], [1.168, 10.377, 16.462], [7.25, 7.573, 14.158], [8.027, 7.62, 19.83], [8.844, 9.663, 16.588], [0.604, 9.576, 17.351], [9.386, 0.52, 20.453], [4.646, 10.362, 14.794], [7.728, 7.901, 15.36], [2.445, 8.673, 13.979], [1.156, 8.863, 13.543], [4.796, 1.036, 14.084], [8.35, 5.697, 16.373], [3.283, 2.397, 12.979], [8.746, 3.587, 15.696], [0.715, 8.31, 12.372], [2.872, 2.837, 14.246], [10.017, 3.17, 15.894], [3.745, 9.562, 19.093], [0.235, 6.122, 19.018], [0.794, 0.185, 15.11], [7.681, 2.81, 16.068], [7.941, 9.221, 15.701], [8.21, 1.046, 20.916]]}, "run_times": ["melt and quench of 2 cells with the learned potential PET-MAD, 64 runs (174 atoms): 2,327 to 4,877 s each on 4 vCPUs (AMD EPYC, Intel Xeon).", "r²SCAN relaxation, 128 runs (174 atoms): 106 to 581 s each on 16 vCPUs (AMD EPYC, Intel Xeon).", "HSE06 single point, 4 runs (174 atoms): 406 to 969 s each on 16 vCPUs (AMD EPYC, Intel Xeon)."]}